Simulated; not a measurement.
{"formula": "PdPtZnGa", "space_group": "F-43m", "property": "relaxed structure and formation energy", "method": {"name": "r²SCAN", "program": "our DFT code", "known_error": "On alloys and other crystals with few anions or none in our tests, it missed measured formation enthalpies by 0.05 eV per atom and volumes by 1.5% on average. Its competing phases and elements may have used any of our builds. Put on one zero, their energies agreed within 0.13 meV per atom in nine of ten, but about one magnetic run in fifty ended in another state."}, "notes": ["A learned potential took the relaxation's first steps, and DFT finished it. No distortion of lower symmetry was looked for, except any that an order of spins or orbitals brings, so the crystal may be unstable against one.", "The values with spin–orbit coupling rest on a further run, with no atom moved. All the others leave it out. In our tests on six compounds, our DFT code and VASP differed by 0.01 eV per atom on average in the coupling's effect on the formation energy.", "The hull is built from a list of measured and predicted phases of these elements, in the same method. Most of those were relaxed by a learned potential and then loosely by DFT, which in a few left the potential's cell as it was.", "In our tests the cohesive energies of 22 transition metals missed by 0.4 eV per atom on average, and a compound carries its elements' errors in proportion.", "The states at the Fermi level are averaged over about 0.1 eV.", "The formation energy is relative to fcc Pd (ferromagnetic in r²SCAN, unlike the real metal; the moments lower that metal by about 10 meV per Pd atom), fcc Pt, hcp Zn and α-Ga.", "Our list of phases has no other structure of this formula, so none was compared."], "structure": {"cell": {"a": 6.116}, "sites": [["Pd", "4a", 0, 0, 0], ["Pt", "4b", 0.5, 0.5, 0.5], ["Zn", "4c", 0.25, 0.25, 0.25], ["Ga", "4d", 0.75, 0.75, 0.75]], "relaxed_in": "r²SCAN", "before_relaxation": {"source": "a calculated one from the Alexandria database", "space_group": "F-43m", "cell": {"a": 6.18}, "sites": [["Pd", "4a", 0, 0, 0], ["Pt", "4b", 0.5, 0.5, 0.5], ["Zn", "4c", 0.25, 0.25, 0.25], ["Ga", "4d", 0.75, 0.75, 0.75]]}}, "values": {"formation_energy_eV_per_atom": -0.609, "energy_above_hull_meV_per_atom": 47, "cohesive_energy_eV_per_atom": 4.13, "band_gap_eV": 0.0, "states_at_fermi_level_per_eV_per_atom": 0.36, "unenhanced_sommerfeld_coefficient_mJ_per_K2_per_mol_of_atoms": 0.86, "density_g_per_cm3": 12.68, "volume_Å3_per_atom": 14.3, "magnetic_order": "none", "formation_energy_with_spin_orbit_eV_per_atom": -0.589, "band_gap_with_spin_orbit_eV": 0.0, "states_at_fermi_level_with_spin_orbit_per_eV_per_atom": 0.37, "dimensions_of_bonding": 3, "is_polar": false, "nearest_neighbours_Å": {"Pd–Ga": 2.65, "Pd–Zn": 2.65, "Pt–Zn": 2.65}, "neighbours": {"Pd": "4 Zn at 2.65 Å, 4 Ga at 2.65 Å and 6 Pt at 3.06 Å", "Pt": "4 Zn at 2.65 Å, 4 Ga at 2.65 Å and 6 Pd at 3.06 Å", "Zn": "4 Pd at 2.65 Å, 4 Pt at 2.65 Å and 6 Ga at 3.06 Å", "Ga": "4 Pd at 2.65 Å, 4 Pt at 2.65 Å and 6 Zn at 3.06 Å"}, "lowest_mixture_of_other_formulas": [{"formula": "PdPtZn2", "space_group": "I4/mmm", "share_of_atoms": 0.5, "formation_energy_eV_per_atom": -0.626, "structure_is_from": "our own calculations"}, {"formula": "Pd3PtGa4", "space_group": "R3", "share_of_atoms": 0.333, "formation_energy_eV_per_atom": -0.673, "structure_is_from": "OQMD"}, {"formula": "PtGa", "space_group": "P6_3/mmc", "share_of_atoms": 0.167, "formation_energy_eV_per_atom": -0.708, "structure_is_from": "Alexandria"}], "energy_above_that_mixture_meV_per_atom": 47}, "notes_on_the_results": {"notes": ["No lower state came from starting with parallel or opposed spins."]}, "run_times": {"relaxation_and_ground_state": ["The learned potential PET-MAD, first guess at the structure, which DFT may not use (4 atoms): 11 s on 4 vCPUs (AMD EPYC).", "Our DFT code, r²SCAN single point, 7 runs: from 4 s (4 atoms, 8×8×8 k-mesh, light settings) to 14 s (8 atoms, 256 k-points, spin-polarised, light settings) on 4 vCPUs (AMD EPYC), summing to 57 s.", "Our DFT code, r²SCAN relaxation, 2 runs (4 atoms): 7 s (9×9×9 k-mesh, 2 steps) and 18 s (15×15×15 k-mesh, 4 steps) on 4 vCPUs (AMD EPYC).", "Our DFT code, r²SCAN single point with band energies (4 atoms, 9×9×9 k-mesh, bands at 132 k-points): 11 s on 4 vCPUs (AMD EPYC).", "Our DFT code, r²SCAN single point with density of states (4 atoms, 13×13×13 k-mesh): 10 s on 4 vCPUs (AMD EPYC).", "Our DFT code, r²SCAN+SOC single point with density of states (4 atoms, 13×13×13 k-mesh): 12 s on 16 vCPUs (AMD EPYC).", "Together these used 11 vCPU-minutes."]}}